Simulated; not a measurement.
{"material": "amorphous SiO₂/largely crystalline HfO₂ with an oxide layer of 75% Ca and 25% La", "family": "dipole layers between amorphous silica and largely crystalline hafnia", "design": {"dopant": "La", "codopant": "Ca", "share": 75}, "added_cations_1e14_per_cm2": {"Ca": 5.44, "La": 1.81}, "method": "Learned potentials made this structure. NEP89 quenched the two films, and PET-MAD relaxed them, and then, with every mass set to 25 u, melted the middle of the stack at 5000 K, held it at 3200 K for 4.5 ps, cooled it to 1400 K in 9 ps and then to 100 K, and relaxed it. r²SCAN at 500 eV (PAW, Γ point, dipole correction) then relaxed it for up to 12 steps, towards 0.12 eV/Å. Atoms tagged 0 stayed where the potentials put them, and those tagged 2 moved as one body. The undoped stacks' and crystalline oxides' values were calculated beforehand in the DFT code, with the same PAW files. A threshold shift is the vacuum step of a blank, which is the same stack with a layer of HfO₂, less this stack's.", "check_against_measurements": "This method missed its check: for six elements, differences between mean shifts were 0.32 V off, where 0.25 was allowed and predicting no change gives 0.44. That supports a large change's direction, and not its size. The other quantities are unchecked. No measured shift was compared for Ca.", "limits": "There is no silicon channel, gate metal or fixed charge, and the layer was put at the interface by hand. The potentials have no explicit long-range electrostatics. PET-MAD's energies favour large dipoles more than r²SCAN's do, so it probably exaggerates differences between layers. The slab's free faces can set its gap. The melt's height is fixed by an assumed volume for each oxide, which the added thickness mostly repeats.", "note": "This is one small glass. Its step scatters from glass to glass by 0.6 to 1.2 V, depending on the layer, so only the mean of many is a prediction. A state's shares are as the DFT code divides it among the atoms, and another division would give other shares.", "zero_of_the_shifts": "The blank only adds HfO₂ to HfO₂, which should shift nothing, yet its vacuum step lies 0.26 ± 0.05 V from that of the stack with no layer, for an unknown cause. So the zero of these shifts is unsure by about that much, and those from the blank were mostly more negative than the measured ones.", "threshold_shift_of_all_cells_V": {"mean": -0.811, "standard_error": 0.077, "cells": 128, "mean_from_the_stack_with_no_layer": -0.547}, "r2SCAN": {"vacuum_step_hafnia_less_silica_eV": -1.285, "slab_gap_eV": 3.652, "highest_filled_state_shares": {"O": 0.95, "Si": 0.04, "Hf": 0.0, "Ca": 0.01, "La": 0.0}, "lowest_empty_state_shares": {"O": 0.41, "Si": 0.0, "Hf": 0.55, "Ca": 0.0, "La": 0.04}, "threshold_shift_V": -0.006, "largest_force_left_eV_per_angstrom": 0.763, "dopants": {"Ca": {"effective_coordination_number": 4.57, "oxygen_bond_angstrom": 2.322, "share_of_its_oxygens_on_Si": 0.65, "share_of_its_oxygens_on_Hf": 0.46}, "La": {"effective_coordination_number": 5.85, "oxygen_bond_angstrom": 2.443, "share_of_its_oxygens_on_Si": 0.31, "share_of_its_oxygens_on_Hf": 0.77}}, "Si_O_Si_bridges": 42, "oxygens_on_one_Si": 12, "O_O_bonds": 0}, "structure_from_the_learned_potentials": {"cell_angstrom": [10.5, 10.5, 29.0], "elements": "O Si O Si O O O Si Si Si Si O O O O O O O Si O O O O O O O O Si Si O O O Si Si Si Si O O O O O Si O Si Si O O Si O O O Si Si Si O O Si O O O O O O O O O O Si Si O O Si O O O Hf Hf O O O O Hf Hf O O Hf O O O Hf Hf O Hf O O O O O O Hf Hf Hf O Hf Hf O O O O O O O O O Hf Hf Hf O O O O Hf Hf O O O Hf O O Hf O Hf Hf O Hf O O O O Hf O O O O Ca O O O O Ca O Ca Ca O La O Ca Ca O O La", "tags": "00011100100010000111001100100010110000110000111000011111110011111011111012211122112222122111112111222211121111111112222122222211112121212212222211111111111111111", "positions_angstrom": [[5.39, 8.342, 5.904], [2.246, 3.444, 5.988], [2.34, 6.485, 7.972], [0.105, 0.888, 14.468], [8.806, 4.894, 10.729], [5.422, 0.34, 11.964], [1.194, 2.421, 5.27], [0.856, 8.887, 6.486], [7.275, 4.636, 10.085], [4.861, 2.137, 6.603], [2.404, 6.354, 6.343], [0.125, 1.775, 7.596], [9.563, 9.582, 10.755], [1.341, 10.381, 6.049], [5.27, 7.155, 8.22], [6.27, 3.005, 6.614], [5.158, 4.375, 8.463], [6.41, 3.148, 10.196], [2.823, 1.644, 10.736], [3.465, 9.228, 12.571], [3.773, 2.955, 5.696], [7.704, 4.504, 8.498], [7.234, 2.095, 12.641], [0.583, 5.557, 11.514], [3.962, 6.274, 5.974], [1.108, 8.76, 8.084], [2.096, 7.656, 10.508], [6.443, 4.4, 7.467], [5.823, 9.786, 6.518], [7.312, 9.922, 5.929], [7.483, 0.528, 10.346], [1.628, 7.661, 5.748], [3.214, 8.075, 13.785], [6.547, 3.274, 13.585], [0.986, 2.712, 8.576], [5.941, 8.342, 9.075], [6.418, 5.698, 6.475], [5.719, 9.681, 8.146], [10.374, 10.386, 13.106], [9.5, 0.342, 15.514], [4.353, 1.982, 8.154], [0.433, 1.247, 6.092], [5.031, 0.62, 6.044], [8.786, 10.09, 6.482], [9.21, 9.368, 12.445], [5.092, 8.584, 10.468], [3.372, 0.097, 10.4], [1.553, 7.498, 8.986], [9.752, 8.802, 6.219], [9.444, 0.815, 5.63], [1.853, 4.984, 5.653], [1.991, 6.397, 11.736], [10.267, 5.24, 10.091], [4.422, 9.755, 11.35], [9.421, 7.882, 12.864], [2.247, 1.518, 12.204], [6.995, 0.707, 11.906], [1.885, 7.335, 13.091], [0.121, 3.906, 9.223], [8.699, 10.322, 8.097], [7.522, 8.437, 9.469], [6.397, 5.833, 10.583], [7.243, 4.673, 13.253], [0.138, 6.591, 9.242], [3.871, 2.833, 10.492], [2.088, 3.343, 7.587], [3.17, 5.393, 11.807], [8.35, 9.848, 9.622], [4.988, 3.024, 9.345], [4.576, 7.267, 13.919], [4.015, 1.628, 15.585], [5.295, 6.881, 6.618], [7.104, 9.311, 18.226], [7.803, 0.507, 23.725], [7.475, 9.257, 21.912], [5.274, 5.698, 19.438], [8.098, 9.757, 16.433], [0.882, 7.692, 20.074], [10.244, 0.512, 23.675], [4.946, 9.264, 21.716], [1.032, 0.404, 20.112], [5.89, 1.531, 16.255], [1.112, 4.007, 22.201], [2.552, 4.006, 23.727], [4.993, 7.512, 23.674], [8.948, 5.758, 23.301], [6.231, 3.98, 20.06], [7.803, 4.007, 23.73], [2.225, 2.257, 21.913], [4.255, 2.163, 19.591], [8.029, 6.631, 17.052], [4.953, 3.443, 13.389], [7.418, 2.214, 19.179], [6.197, 0.74, 20.082], [2.553, 0.506, 23.727], [6.449, 10.344, 15.455], [0.866, 5.648, 18.034], [3.714, 0.173, 19.835], [7.475, 2.259, 21.914], [3.697, 5.757, 23.302], [3.698, 9.256, 23.301], [6.362, 4.009, 22.202], [1.031, 3.852, 20.085], [10.138, 5.379, 19.573], [2.248, 9.186, 19.601], [2.225, 9.257, 21.913], [9.458, 8.34, 17.247], [6.186, 7.535, 20.123], [8.696, 6.578, 19.039], [1.668, 9.521, 17.748], [1.567, 1.745, 9.716], [8.953, 5.374, 15.919], [2.808, 1.946, 18.128], [4.56, 10.066, 17.382], [0.032, 2.085, 19.507], [1.112, 0.507, 22.202], [8.949, 2.258, 23.303], [10.244, 4.013, 23.671], [10.198, 2.264, 21.717], [8.969, 3.634, 19.348], [7.803, 7.507, 23.726], [1.113, 7.508, 22.199], [8.948, 9.257, 23.301], [2.552, 7.506, 23.725], [10.197, 9.267, 21.715], [10.196, 5.766, 21.716], [5.342, 9.352, 19.318], [2.443, 4.267, 15.949], [8.911, 0.9, 19.582], [2.041, 3.963, 17.779], [2.225, 5.756, 21.912], [2.815, 0.393, 16.722], [6.362, 7.508, 22.201], [6.141, 6.058, 17.71], [6.362, 0.507, 22.2], [2.827, 8.635, 15.255], [7.475, 5.757, 21.915], [10.244, 7.512, 23.672], [3.804, 7.97, 19.175], [3.698, 2.256, 23.303], [4.947, 2.263, 21.718], [4.993, 4.012, 23.674], [4.994, 0.509, 23.673], [4.946, 5.766, 21.717], [1.049, 7.61, 16.682], [6.888, 2.832, 15.13], [5.546, 2.329, 18.14], [7.405, 7.956, 15.726], [10.472, 2.47, 14.228], [5.216, 8.348, 15.868], [7.77, 10.023, 12.71], [1.417, 9.827, 11.577], [9.097, 5.762, 13.328], [0.387, 2.712, 17.644], [2.751, 2.962, 14.072], [7.758, 1.498, 17.312], [5.275, 5.667, 12.454], [9.159, 3.047, 16.028], [1.604, 0.687, 15.083], [3.713, 4.32, 19.083], [9.065, 8.923, 19.607]]}, "structure_after_r2SCAN": {"cell_angstrom": [10.5, 10.5, 29.0], "elements": "O Si O Si O O O Si Si Si Si O O O O O O O Si O O O O O O O O Si Si O O O Si Si Si Si O O O O O Si O Si Si O O Si O O O Si Si Si O O Si O O O O O O O O O O Si Si O O Si O O O Hf Hf O O O O Hf Hf O O Hf O O O Hf Hf O Hf O O O O O O Hf Hf Hf O Hf Hf O O O O O O O O O Hf Hf Hf O O O O Hf Hf O O O Hf O O Hf O Hf Hf O Hf O O O O Hf O O O O Ca O O O O Ca O Ca Ca O La O Ca Ca O O La", "tags": "00011100100010000111001100100010110000110000111000011111110011111011111012211122112222122111112111222211121111111112222122222211112121212212222211111111111111111", "positions_angstrom": [[5.39, 8.342, 5.904], [2.246, 3.444, 5.988], [2.34, 6.485, 7.972], [0.248, 0.516, 14.314], [8.829, 4.827, 10.74], [5.51, 0.177, 12.077], [1.194, 2.421, 5.27], [0.856, 8.887, 6.486], [7.317, 4.579, 10.092], [4.861, 2.137, 6.603], [2.404, 6.354, 6.343], [0.125, 1.775, 7.596], [9.599, 9.468, 10.628], [1.341, 10.381, 6.049], [5.27, 7.155, 8.22], [6.27, 3.005, 6.614], [5.158, 4.375, 8.463], [6.445, 3.088, 10.152], [2.895, 1.679, 10.695], [3.402, 9.186, 12.466], [3.773, 2.955, 5.696], [7.704, 4.504, 8.498], [7.282, 1.997, 12.599], [0.635, 5.52, 11.488], [3.962, 6.274, 5.974], [1.108, 8.76, 8.084], [2.035, 7.733, 10.509], [6.443, 4.4, 7.467], [5.823, 9.786, 6.518], [7.312, 9.922, 5.929], [7.482, 0.431, 10.338], [1.628, 7.661, 5.748], [3.335, 7.976, 13.613], [6.503, 3.023, 13.653], [0.986, 2.712, 8.576], [5.941, 8.342, 9.075], [6.418, 5.698, 6.475], [5.719, 9.681, 8.146], [10.563, 10.135, 12.896], [9.656, -0.149, 15.29], [4.353, 1.982, 8.154], [0.433, 1.247, 6.092], [5.031, 0.62, 6.044], [8.786, 10.09, 6.482], [9.318, 9.189, 12.306], [5.098, 8.567, 10.451], [3.531, 0.171, 10.353], [1.553, 7.498, 8.986], [9.752, 8.802, 6.219], [9.444, 0.815, 5.63], [1.853, 4.984, 5.653], [2.021, 6.379, 11.652], [10.278, 5.233, 10.112], [4.453, 9.734, 11.344], [9.456, 7.704, 12.725], [2.255, 1.476, 12.119], [7.07, 0.58, 11.917], [2.002, 7.134, 13.119], [0.121, 3.906, 9.223], [8.699, 10.322, 8.097], [7.526, 8.376, 9.42], [6.434, 5.745, 10.64], [7.122, 4.482, 13.448], [0.141, 6.578, 9.236], [3.901, 2.89, 10.48], [2.088, 3.343, 7.587], [3.263, 5.479, 11.37], [8.346, 9.782, 9.579], [5.015, 3.021, 9.326], [4.702, 7.166, 13.647], [4.099, 1.167, 15.578], [5.295, 6.881, 6.618], [7.281, 8.468, 17.85], [8.083, -0.203, 23.471], [7.755, 8.547, 21.658], [5.526, 5.021, 19.209], [8.294, 9.188, 16.135], [1.18, 7.052, 19.838], [10.524, -0.198, 23.42], [5.226, 8.554, 21.461], [1.289, -0.298, 19.873], [5.976, 0.874, 16.183], [1.393, 3.297, 21.946], [2.832, 3.296, 23.473], [5.273, 6.802, 23.42], [9.229, 5.047, 23.046], [6.55, 3.358, 19.812], [8.083, 3.297, 23.475], [2.506, 1.547, 21.658], [4.255, 1.522, 19.424], [8.173, 6.163, 16.93], [4.914, 3.146, 13.375], [7.627, 1.486, 19.026], [6.681, -0.163, 19.866], [2.833, -0.204, 23.472], [6.618, 9.775, 15.227], [0.995, 5.052, 17.934], [4.008, -0.493, 19.647], [7.755, 1.548, 21.659], [3.978, 5.046, 23.047], [3.978, 8.546, 23.046], [6.643, 3.299, 21.948], [1.27, 3.195, 19.836], [10.227, 4.662, 19.395], [2.521, 8.512, 19.368], [2.505, 8.547, 21.658], [9.684, 7.808, 16.985], [6.415, 6.834, 19.881], [8.931, 6.014, 18.859], [1.856, 8.859, 17.545], [1.62, 1.712, 9.674], [9.177, 4.934, 15.846], [2.77, 1.332, 18.089], [4.797, 9.552, 17.159], [0.375, 1.414, 19.166], [1.392, -0.203, 21.947], [9.229, 1.548, 23.048], [10.524, 3.302, 23.417], [10.478, 1.554, 21.462], [9.194, 2.919, 19.144], [8.084, 6.797, 23.472], [1.393, 6.797, 21.944], [9.228, 8.547, 23.047], [2.833, 6.796, 23.47], [10.477, 8.556, 21.461], [10.476, 5.056, 21.461], [5.618, 8.659, 19.084], [2.66, 4.086, 15.911], [9.256, 0.247, 19.195], [2.217, 3.456, 17.661], [2.505, 5.046, 21.658], [2.963, -0.323, 16.438], [6.642, 6.797, 21.946], [6.331, 5.447, 17.46], [6.642, -0.203, 21.946], [3.107, 8.467, 15.145], [7.756, 5.046, 21.66], [10.524, 6.802, 23.417], [4.061, 7.327, 18.848], [3.978, 1.546, 23.048], [5.228, 1.553, 21.464], [5.273, 3.301, 23.419], [5.274, -0.201, 23.418], [5.226, 5.056, 21.463], [1.196, 6.856, 16.554], [6.834, 2.376, 15.127], [5.677, 1.579, 18.119], [7.687, 7.341, 15.356], [10.574, 2.094, 14.162], [5.452, 7.809, 15.679], [7.939, 9.932, 12.66], [1.379, 9.958, 11.127], [8.812, 5.804, 13.588], [0.548, 2.233, 17.34], [2.793, 2.548, 14.175], [7.876, 0.833, 17.123], [5.2, 5.355, 12.376], [9.214, 2.595, 15.895], [1.738, 0.297, 14.91], [3.923, 3.691, 18.908], [9.4, 8.378, 19.352]]}, "run_times": ["melt and quench of 2 cells with the learned potential PET-MAD, 64 runs (161 atoms): 1,942 to 5,912 s each on 4 vCPUs (AMD EPYC, Intel Xeon).", "r²SCAN relaxation, 128 runs (161 atoms): 113 to 760 s each on 16 vCPUs (AMD EPYC, Intel Xeon).", "HSE06 single point, 4 runs (161 atoms): 579 to 783 s each on 16 vCPUs (AMD EPYC, Intel Xeon)."]}